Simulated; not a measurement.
{"formula": "RbCu2HfCl8", "space_group": "P-1", "property": "electric field gradients and quadrupole couplings", "method": {"name": "r²SCAN+U+rVV10 (U = 3 eV on Cu)", "program": "dft", "known_error": "In our tests on 74 crystals, none a known magnet or with a U, 83 quadrupole couplings lay typically 10% from the measured ones, but small ones can be far off, and in four salts with nearly degenerate d orbitals Fe's Mössbauer splittings were mostly 1.6 to 3 times too large."}, "notes": ["The gradients are for atoms at rest. Vzz is the tensor's principal value of largest size. A coupling is the size of eQVzz/h, for the isotope's tabulated quadrupole moment Q (Stone, IAEA, INDC(NDS)-0833, 2021). A site's number counts its element's sites in the structure's order.", "Spin–orbit coupling is left out, which can move the gradients at and beside Hf. In our tests it moved some heavy elements' by next to nothing, and Bi's in Bi₂Se₃ by over half.", "The gradients are those of the magnetic state, whose order, uneven filling of the orbitals or slight distortion can give a site a gradient or an asymmetry that the structure's symmetry forbids. Where it makes a site's atoms differ, the largest is given. An NQR line leaves out the hyperfine field of that order, which would split it.", "The remaining notes are on the crystal's structure and ground state.", "In our tests on five chlorides and bromides, the gap in r²SCAN with a U was up to 1.5 eV too narrow.", "r²SCAN+U+rVV10 can choose the wrong magnetic order, or give one to a crystal that really has none."], "caution": "Some of these results are doubtful; see the notes after them.", "structure": {"cell": {"a": 6.087, "b": 6.555, "c": 8.274, "alpha": 75.54, "beta": 80.07, "gamma": 85.3}, "sites": [["Rb", "1a", 0, 0, 0], ["Cu", "2i", 0.4866, 0.5202, 0.8167], ["Hf", "1g", 0, 0.5, 0.5], ["Cl", "2i", 0.0909, 0.5259, 0.7763], ["Cl", "2i", 0.1692, 0.8307, 0.3628], ["Cl", "2i", 0.3588, 0.3037, 0.4446], ["Cl", "2i", 0.4821, 0.2382, 0.0309]], "relaxed_in": "r²SCAN+U+rVV10 (U = 3 eV on Cu)", "starting_structure": "a calculated one from the Alexandria database"}, "values": {"sites": {"Rb": {"Vzz_1e21_V_per_m2": -4.02, "asymmetry": 0.3, "isotope": "87Rb", "quadrupole_coupling_size_MHz": 13.0, "highest_NQR_line_MHz": 6.59}, "Cu": {"Vzz_1e21_V_per_m2": -6.68, "asymmetry": 0.43, "Vzz_axis": "at 80° to its shortest bond (to Cl)", "isotope": "63Cu", "quadrupole_coupling_size_MHz": 35.5, "highest_NQR_line_MHz": 18.3}, "Hf": {"Vzz_1e21_V_per_m2": -18.4, "asymmetry": 0.23, "isotope": "177Hf", "quadrupole_coupling_size_MHz": 1498, "highest_NQR_line_MHz": 319}, "Cl1": {"Vzz_1e21_V_per_m2": 7.35, "asymmetry": 0.71, "isotope": "35Cl", "quadrupole_coupling_size_MHz": 14.5, "highest_NQR_line_MHz": 7.85}, "Cl2": {"Vzz_1e21_V_per_m2": 4.8, "asymmetry": 0.07, "isotope": "35Cl", "quadrupole_coupling_size_MHz": 9.48, "highest_NQR_line_MHz": 4.74}, "Cl3": {"Vzz_1e21_V_per_m2": -9.32, "asymmetry": 0.78, "isotope": "35Cl", "quadrupole_coupling_size_MHz": 18.4, "highest_NQR_line_MHz": 10.1}, "Cl4": {"Vzz_1e21_V_per_m2": -10.5, "asymmetry": 0.99, "isotope": "35Cl", "quadrupole_coupling_size_MHz": 20.8, "highest_NQR_line_MHz": 12.0}}}, "ground_state": {"method": "r²SCAN+U+rVV10", "program": "dft", "energy_above_hull_meV_per_atom": 45, "magnetic_order": "antiferromagnetic"}, "notes_on_the_results": {"notes": ["By Löwdin's projections, Cu's d orbitals hold 9.65 electrons, and dxy + dx²−y² − (dxz + dyz)/2 − dz² is −0.29, with z along the axis of Vzz. These counts move charge from anions to cations, so they compare only between sites with like neighbours, and to about 0.03 electron. A positive imbalance makes Vzz more positive, but uneven p orbitals, which aren't counted, often outweigh it.", "Where the asymmetry is near 1, Vzz's sign and axis say little.", "The remaining notes are on the crystal's structure and ground state.", "The electrons with a U may settle in several states, and this is the lowest that a search found in this cell."]}, "run_times": {"this_property": ["r²SCAN+U+rVV10 single point with electric field gradients (24 atoms, 60 k-points, spin-polarised): 61 s on 16 vCPUs (Intel Xeon).", "r²SCAN+U+rVV10 single point (24 atoms, 60 k-points, spin-polarised): 84 s on 16 vCPUs (Intel Xeon).", "Together these used 39 vCPU-minutes."]}}